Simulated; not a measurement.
{"formula": "SiAsS", "space_group": "P-1", "property": "Seebeck coefficient against doping and temperature", "of": {"carriers": "electrons"}, "method": {"name": "Boltzmann equation at a constant relaxation time, on HSE06's bands with spin–orbit coupling, as our own script fitted them to its levels and r²SCAN's", "program": "The DFT code and BoltzTraP2 26.3.1", "known_error": "In our only tests with gaps over 1 eV in r²SCAN, on three oxides and TiCoSb, whose gaps reach 2.2 eV, it fell short of all 14 measured coefficients, typically by a third."}, "notes": ["Each mass is that of one parabolic band with as many electrons and the same conductivity or Seebeck coefficient.", "The values without an axis are for grains of all orientations side by side. In so low a symmetry the axes are the conductivity's principal ones, which are found anew at each doping and temperature.", "While one sign of carrier conducts, the coefficient depends on how the relaxation time changes with energy, and not on its length. The second set of values has scattering in proportion to the density of states, which in doped crystals missed measurements by more, nearly always falling short, and sometimes had the wrong sign.", "Doping only moves the Fermi level in the static crystal's bands, which is crude at 10²¹ per cm³. Phonon drag and polarons are left out, and whether the crystal can be so doped or so heated isn't calculated.", "The remaining notes are on the crystal's structure and ground state.", "The gap in r²SCAN+rVV10 is typically 20 to 30% too narrow, by our tests."], "caution": "Some of these results are doubtful; see the notes after them.", "structure": {"cell": {"a": 4.395, "b": 5.847, "c": 6.075, "alpha": 66.33, "beta": 78.28, "gamma": 89.91}, "sites": [["Si", "2i", 0.0006, 0.2602, 0.4987], ["As", "2i", 0.4016, 0.0789, 0.3075], ["S", "2i", 0.1311, 0.3933, 0.7529]], "relaxed_in": "r²SCAN+rVV10", "starting_structure": "a calculated one from the Alexandria database"}, "values": {"net_doping_per_cm3": [1e+18, 1e+19, 1e+20, 1e+21], "seebeck_coefficient_microvolt_per_K": {"300 K": [-517, -321, -140, -36], "600 K": [-607, -409, -218, -77], "900 K": [-664, -466, -273, -115]}, "seebeck_coefficient_with_scattering_by_density_of_states_microvolt_per_K": {"300 K": [-475, -279, -100, -14], "600 K": [-555, -357, -166, -31], "900 K": [-604, -406, -213, -55]}, "seebeck_coefficient_by_axis_microvolt_per_K": {"best conducting": {"300 K": [-515, -319, -137, -33], "600 K": [-601, -404, -212, -73], "900 K": [-657, -459, -266, -109]}, "second": {"300 K": [-513, -316, -136, -39], "600 K": [-606, -408, -219, -83], "900 K": [-668, -470, -278, -123]}, "third": {"300 K": [-549, -352, -165, -37], "600 K": [-636, -438, -243, -80], "900 K": [-686, -487, -291, -120]}}, "conductivity_over_relaxation_time_1e18_per_ohm_m_s": {"300 K": [0.05, 0.49, 4.8, 34], "600 K": [0.045, 0.45, 4.3, 34], "900 K": [0.04, 0.4, 3.9, 32]}, "conductivity_over_relaxation_time_by_axis_1e18_per_ohm_m_s": {"best conducting": {"300 K": [0.086, 0.86, 8.2, 54], "600 K": [0.076, 0.76, 7.2, 52], "900 K": [0.066, 0.66, 6.4, 50]}, "second": {"300 K": [0.05, 0.49, 4.6, 34], "600 K": [0.044, 0.43, 4.2, 34], "900 K": [0.039, 0.39, 3.8, 33]}, "third": {"300 K": [0.013, 0.13, 1.5, 15], "600 K": [0.015, 0.15, 1.5, 15], "900 K": [0.015, 0.15, 1.5, 14]}}, "undoped_seebeck_coefficient_microvolt_per_K": {"900 K": -298}, "undoped_seebeck_coefficient_with_scattering_by_density_of_states_microvolt_per_K": {"900 K": -286}, "undoped_seebeck_coefficient_by_axis_microvolt_per_K": {"best conducting": {"900 K": -498}, "second": {"900 K": -138}, "third": {"900 K": -76}}, "undoped_conductivity_over_relaxation_time_1e18_per_ohm_m_s": {"900 K": 5.3e-05}, "undoped_conductivity_over_relaxation_time_by_axis_1e18_per_ohm_m_s": {"best conducting": {"900 K": 7.7e-05}, "second": {"900 K": 4.6e-05}, "third": {"900 K": 3.6e-05}}, "undoped_carriers_of_each_sign_per_cm3": {"900 K": 810000000000000.0}, "fermi_level_above_the_conduction_band_bottom_eV": {"300 K": [-0.09, -0.03, 0.05, 0.26], "600 K": [-0.24, -0.12, 0.01, 0.24], "900 K": [-0.41, -0.23, -0.04, 0.22]}, "conductivity_mass_in_electron_masses": {"300 K": [0.57, 0.57, 0.59, 0.82], "600 K": [0.63, 0.63, 0.65, 0.84], "900 K": [0.7, 0.7, 0.72, 0.87]}, "seebeck_mass_in_electron_masses": {"300 K": [1.2, 1.2, 1.2, 1.2], "600 K": [1.2, 1.2, 1.2, 1.3], "900 K": [1.3, 1.3, 1.3, 1.4]}, "highest_power_factor_over_relaxation_time_1e10_W_per_m_K2_s": {"300 K": 9.3, "600 K": 23, "900 K": 43}, "doping_at_that_power_factor_per_cm3": {"300 K": 1e+20, "600 K": 3e+20, "900 K": 1e+21}, "seebeck_coefficient_at_that_power_factor_microvolt_per_K": {"300 K": -142, "600 K": -145, "900 K": -115}, "gap_of_these_bands_eV": 1.93}, "ground_state": {"method": "r²SCAN+rVV10", "program": "dft", "energy_above_hull_meV_per_atom": 67, "magnetic_order": "none"}, "notes_on_the_results": {"notes": ["The bands are r²SCAN's, corrected by a fit to HSE06's own levels at 71 k-points. Near the edges the fit misses a point that is left out of it by about 2 meV, on average.", "The bands have a gap of 1.93 eV, against a gap of 1.51 eV in r²SCAN with spin–orbit coupling.", "Within 0.3 eV of their bottom, the conduction bands have minima at a point near k = (0.17, −0.01, 0.36) (2 valleys). Here k is in the reciprocal axes of the conventional cell. Valleys with a barrier of under 15 meV between them count as one. Where two bands cross, the interpolation can make the crossing look like a valley.", "The sums count the calculated bands' states within 1.2 eV of the band edges, with BoltzTraP2's limit on the Fermi function's argument (fd._FD_XMAX) set to 60. For the second set, our script finds the mean squared velocity at each energy in bins of 0.005 meV, on up to eight randomly shifted k-meshes.", "BoltzTraP2 interpolated the bands from 617 k-points that symmetry leaves distinct, and misses further points near the edges by about 1 meV. As a check, the sums were repeated with those further points in the interpolation, with other random shifts. That changes the given tables of Seebeck coefficients and conductivities by 2% or less, with a coefficient's size taken as at least 86 μV/K and at most 500.", "The undoped values hang on the gap, and the coefficient above all on the assumption that electrons and holes have the same relaxation time. At 900 K they hold only for a perfect crystal, since a real one's defects can outnumber so few carriers. At 300 and 600 K so few carriers cross the gap that they aren't given.", "The highest power factor is sought among the dopings of 10¹⁷ to 10²¹ per cm³ that give the coefficient the carriers' own sign, and leave the Fermi level within 0.5 eV of the gap. At 900 K it is still rising at one of those limits."]}, "run_times": {"this_property": ["r²SCAN single point, 2 runs (6 atoms): 6 s (80 k-points) and 15 s (300 k-points) on 4 vCPUs (Intel Xeon).", "r²SCAN single point with band energies (6 atoms, 80 k-points, bands at 246 k-points): 7 s on 16 vCPUs (AMD EPYC).", "r²SCAN single point with band energies, 2 runs (6 atoms, 80 k-points): 7 s (bands at 38 k-points) and 10 s (bands at 15 k-points) on 4 vCPUs.", "r²SCAN+SOC single point with band energies, 6 runs (6 atoms, 80 k-points): from 8 s (bands at 9 k-points) to 15 s (bands at 214 k-points) on 16 vCPUs, summing to 78 s.", "Gaussian-process model of a hybrid's correction to the bands, 3 runs: 1 s each on 4 vCPUs (AMD EPYC), summing to 3 s.", "HSE06+SOC single point with band energies, 2 runs (6 atoms, 45 k-points, light settings): 40 s (bands at 20 k-points) and 60 s (bands at 28 k-points) on 16 vCPUs (AMD EPYC).", "BoltzTraP2, band interpolation and Boltzmann transport, 2 runs (6 atoms, 4 bands): 34 s (617 irreducible k-points) and 34 s (657 irreducible k-points) on 4 vCPUs (AMD EPYC).", "BoltzTraP2, band interpolation and search for valleys (6 atoms, 4 bands, 617 irreducible k-points): 8 s on 4 vCPUs (AMD EPYC).", "Together these used 57 vCPU-minutes."]}}